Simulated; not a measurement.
{"formula": "CaInVCl6", "space_group": "P312", "property": "magnetic ground state among collinear orders", "method": {"name": "r²SCAN+U+rVV10 (U = 1 eV on V)", "program": "dft", "known_error": "On oxides and halides with a U in our tests, it told rightly whether a magnet has a net moment or is an antiferromagnet in 158 of 184, missed measured ordered moments by 0.3 μB on average, and gave an order to 10 of 11 that really have none. Its competing phases and elements may have used any of our builds. Put on one zero, their energies agreed within 0.13 meV per atom in nine of ten, but about one magnetic run in fifty ended in another state."}, "notes": ["The moments are spins alone, and a site's is that within a sphere whose radius is about 0.4 of its atom's shortest bond.", "In our tests on five chlorides and bromides, the gap in r²SCAN with a U was up to 1.5 eV too narrow."], "caution": "Some of these results are doubtful; see the notes after them.", "values": {"magnetic_order": "ferromagnetic", "kind_of_order_is_decided_in_this_method": false, "net_moment_μB_per_formula_unit": 2.0, "magnetisation_T": 0.091, "site_moments_μB": {"V": 1.76}, "list_of_orders": [{"order": "parallel spins", "energy_meV_per_magnetic_atom": 0}, {"order": "spins opposed in all of the V–V pairs at 6.60 Å and none at 6.71 Å", "energy_meV_per_magnetic_atom": 0.2}, {"order": "spins opposed in all of the V–V pairs at 6.60 Å and 2/3 at 6.71 Å", "energy_meV_per_magnetic_atom": 0.3}, {"order": "spins opposed in none of the V–V pairs at 6.60 Å and 2/3 at 6.71 Å", "energy_meV_per_magnetic_atom": 0.7}]}, "structure": {"cell": {"a": 6.707, "c": 6.599}, "sites": [["Ca", "1a", 0, 0, 0], ["In", "1d", "1/3", "2/3", 0.5], ["V", "1e", "2/3", "1/3", 0], ["Cl", "6l", 0.3691, 0.0485, 0.7882]], "relaxed_in": "r²SCAN+U+rVV10 (U = 1 eV on V)", "starting_structure": "a calculated one from the Alexandria database"}, "ground_state": {"method": "r²SCAN+U+rVV10", "program": "dft", "energy_above_hull_meV_per_atom": 115}, "notes_on_the_results": {"notes": ["By their coarse meshes of k-points, the list's energies can be several meV off.", "The lowest orders that were compared lie within 1 meV per magnetic atom of each other, so in this method the crystal would order only below about 10 K, if at all, unless other pairs of spins couple more strongly.", "The magnetic order is undecided, since the lowest states are too close to rank with confidence. One of them has opposed spins and no net moment, and the values are for another.", "This is the lowest state found from five collinear starts. The list's distances and energies, per V, are from rougher runs with fewer k-points, on the structure relaxed from parallel spins. With the full k-points, and relaxed only where that promised a gain, the best other state lies 0.2 meV per V higher. The list leaves out the state without moments, which lies at +1997.", "The electrons with a U may settle in several states, and this is the lowest that a search found in this cell."]}}